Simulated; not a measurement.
{"formula": "Ba2In2Sn5", "space_group": "P4/mmm", "property": "Mössbauer parameters", "of": {"nucleus": "119Sn"}, "method": {"name": "r²SCAN", "program": "dft", "known_error": "In our tests its isomer shifts missed 27 measured ones by 0.12 mm/s on average, and its splittings were typically a quarter off, and too large for tin(II)."}, "notes": ["The parameters are for atoms at rest. Velocities are for the γ ray of 23.87 keV. The splitting has the sign of eQVzz, for the excited level's tabulated quadrupole moment Q of −132 mb (Stone, IAEA, INDC(NDS)-0833, 2021). A site's number counts its element's sites in the structure's order.", "The isomer shift is against CaSnO₃ or SnO₂, from the density at the nucleus by a straight line that is fitted to the measured shifts of 27 sites. How well it ranks similar crystals hasn't been tested.", "Spin–orbit coupling is left out, which can move the gradients at and beside In and Sn. In our tests it moved some heavy elements' by next to nothing, and Bi's in Bi₂Se₃ by over half.", "The remaining notes are on the crystal's structure and ground state.", "r²SCAN puts grey tin, the reference for Sn, about 0.1 eV per atom too far below white tin, the metal (against the real difference in Mehl et al., arXiv:2010.07168). So a metal's formation energy can be about 0.1 eV too high for each Sn atom, as our fit to measured intermetallics also finds, with a wide scatter. That changes its energy above the hull only where elemental Sn is a competing phase."], "structure": {"cell": {"a": 5.016, "c": 11.138}, "sites": [["Ba", "1a", 0, 0, 0], ["Ba", "1b", 0, 0, 0.5], ["In", "2h", 0.5, 0.5, 0.3733], ["Sn", "1c", 0.5, 0.5, 0], ["Sn", "4i", 0, 0.5, 0.2256]], "relaxed_in": "r²SCAN", "starting_structure": "a calculated one from the Alexandria database"}, "values": {"sites": {"Sn1": {"isomer_shift_mm_per_s": 2.78, "quadrupole_splitting_mm_per_s": -1.51, "Vzz_1e21_V_per_m2": 18.2, "asymmetry": 0, "Vzz_axis": "along c"}, "Sn2": {"isomer_shift_mm_per_s": 2.54, "quadrupole_splitting_mm_per_s": 0.96, "Vzz_1e21_V_per_m2": -11.4, "asymmetry": 0.31, "Vzz_axis": "along c"}}, "mean_isomer_shift_mm_per_s": 2.59}, "ground_state": {"method": "r²SCAN", "program": "dft", "energy_above_hull_meV_per_atom": 114, "magnetic_order": "none"}, "notes_on_the_results": {"notes": ["By Löwdin's projections, Sn1's valence shell holds 1.60 s and 2.27 p electrons, of which the p orbital along the axis of Vzz holds 0.62 electrons, and the two across it 0.82 each on average; Sn2's valence shell holds 1.51 s and 2.47 p electrons, of which the p orbital along the axis of Vzz holds 0.91 electrons, and the two across it 0.78 each on average. These counts move charge from anions to cations, so they compare only between sites with like neighbours, and to about 0.03 electron. In our tests such counts followed large changes of a gradient, but not always those of about 10%. In a few test crystals an s electron was worth about +3.6 mm/s of shift, and a p electron −0.4."]}, "run_times": {"this_property": ["r²SCAN single point with electric field gradients (9 atoms, 1,440 k-points): 17 s on 16 vCPUs (AMD EPYC).", "r²SCAN single point with electric field gradients (9 atoms, 648 k-points): 26 s on 4 vCPUs (AMD EPYC).", "r²SCAN single point (9 atoms, 294 k-points): 27 s on 4 vCPUs (Intel Xeon).", "Together these used 8.1 vCPU-minutes."]}}